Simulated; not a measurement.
{"formula": "NbRh2Ir", "space_group": "P4/mmm", "property": "plasma frequency and Fermi velocity", "method": {"name": "r²SCAN", "program": "The DFT code and BoltzTraP2 26.3.1", "known_error": "In our tests on 28 metals, its plasma frequencies missed the measured ones by 13% in the median and were mostly too high, most of all in the magnets Fe and FeSn, at 1.7 and 2.6 times the measured."}, "notes": ["BoltzTraP2 interpolated the bands from 320 irreducible k-points. The sums over the Fermi surface are at 300 K, without spin–orbit coupling. The plasma frequency is Drude's, unscreened. All electrons are taken to have one mean free path λ, which isn't calculated. Correlations that make electrons heavier are left out."], "values": {"plasma_frequency_eV": 5.73, "rms_fermi_velocity_1e5_m_per_s": 6.58, "resistivity_times_mean_free_path_1e-16_ohm_m2": 10.4, "lowest_plasma_frequency_eV": 5.65, "highest_plasma_frequency_eV": 5.89, "resistivity_times_mean_free_path_along_best_axis_1e-16_ohm_m2": 9.92, "resistivity_times_mean_free_path_along_worst_axis_1e-16_ohm_m2": 10.6}, "structure": {"cell": {"a": 3.867, "c": 3.899}, "sites": [["Nb", "1a", 0, 0, 0], ["Rh", "2e", 0, 0.5, 0.5], ["Ir", "1c", 0.5, 0.5, 0]], "relaxed_in": "r²SCAN", "starting_structure": "a calculated one from the Alexandria database"}, "ground_state": {"method": "r²SCAN", "program": "dft", "energy_above_hull_meV_per_atom": 3, "magnetic_order": "none"}, "notes_on_the_results": {"notes": ["The plasma frequency is 5.65 eV in the ab plane and 5.89 along c, with a root mean square of 5.73. On their own k-mesh, these sums have 0.42 states per eV and atom at the Fermi level.", "The resistivity times λ is 10.6 × 10⁻¹⁶ Ω m² in the ab plane and 9.92 along c, with a harmonic mean of 10.4."]}, "run_times": {"this_property": ["r²SCAN single point with band energies, 3 runs (4 atoms, 686 k-points): from 8 s (bands at 128 k-points) to 23 s (bands at 320 k-points) on 4 vCPUs (Intel Xeon), summing to 49 s.", "BoltzTraP2, band interpolation and Boltzmann transport, 2 runs (4 atoms, 6 bands): 11 s (128 irreducible k-points) and 12 s (320 irreducible k-points) on 4 vCPUs (AMD EPYC).", "Together these used 4.8 vCPU-minutes."]}}